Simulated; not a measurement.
{"material": "monolayer GaS on PdTe₂", "family": "contacts to monolayer semiconductors", "design": {"channel": "GaS", "contact": "PdTe2", "face": null}, "system": "monolayer GaS on PdTe₂", "channel": "GaS", "contact": "PdTe₂", "contact_structure": "1T", "contact_face": "(0001)", "method": "One unstrained sheet on a slab of the contact, relaxed in r²SCAN+rVV10 by our DFT code, with 0.1 eV of Gaussian smearing, from a structure that the learned potential PET-MAD had chosen and relaxed. The free sheet's HSE06 band edges, with spin–orbit shifts from r²SCAN in VASP, are placed by the electrostatic potential at the sheet's innermost atoms. The values are the cells' weighted mean.", "check_against_measurements": {"summary": "Against published spectra of 18 monolayers on clean conductors (such as those of Bruix et al.), hole barriers were 0.20 eV off (root mean square, and 0.64 at worst), and the change from one channel to another 0.13 eV off, while three monolayer transistors' electron barriers (Xing et al. and Liu et al.) were 0.16 to 0.63 eV under the calculated ones. The change from one contact to another is much less sure: in those spectra it was 0.23 eV off, no better than predicting no change (0.20), and in devices, mostly of thicker flakes that were calculated as one sheet, it was 0.34 eV off against 0.42, a gain that rests on one laboratory's series, with only 5 of 14 large calculated changes measured at half their size or more. One more measured contact gave no result, as its relaxation didn't settle. A later comparison, with one spectrum each of MoSSe, WSSe, PtTe₂, phosphorene, arsenene and PbI₂ (such as that of Sakano et al.), was worse: their hole barriers were 0.38 eV off (0.73 for phosphorene), and a change of channel 0.41 eV, against 0.73 for predicting none. Beyond those, only the dichalcogenides of Mo and W, PtSe₂, InSe and GaSe were compared. The other properties, the metallic compounds and most of the other contacts weren't.", "properties": {"electron barrier": {"bar": "missed, with an error of 0.23 eV in a change of contact in spectra, against 0.20 for predicting no change, though it met the bar in devices and, over all the spectra, for a change of channel", "least_change_taken_as_resolved": "0.45 eV"}, "hole barrier": {"bar": "missed, with an error of 0.23 eV in a change of contact in spectra, against 0.20 for predicting no change, though it met the bar in devices and, over all the spectra, for a change of channel", "least_change_taken_as_resolved": "0.45 eV"}}, "failed": {"a barrier's change between two contacts, against spectra": "an error in a change of 0.23 eV, against a bar of 0.40 and 0.20 for predicting no change, though it beat that against devices"}}, "limits": "This is an ideal, clean and static contact to an undoped sheet, unlike a metal that is evaporated straight onto one. The free sheet's edges are moved rigidly, which leaves out the contact's screening of the gap and the mixing of their states. Barriers read from transistors can be far lower. Only pure Fe, Co and Ni have spin, and no charge density wave is looked for, though a contact's free top layer can relax into one. The sheet can shift one thin slab's work function by up to about 0.3 eV.", "definitions": "The electron barrier is the sheet's conduction edge less the Fermi level, and the hole barrier the Fermi level less its valence edge. The spacing is between the two facing planes of atoms. The work of separation parts the two without letting either relax.", "free_sheet": {"structure": "GaSe type", "lattice_A": [3.576, 3.576], "ionisation_energy_eV": 6.808, "electron_affinity_eV": 3.534}, "values": {"electron_barrier_eV": 1.114, "hole_barrier_eV": 2.161, "work_function_of_slab_underside_eV": 4.793, "vacuum_level_change_on_adding_sheet_eV": -0.138, "rigid_work_of_separation_J_per_m2": 0.224, "spacing_between_outer_planes_A": 3.556}, "cells": [{"contact_thickness": "2 layers", "contact_strains": [0.0012, 0.0012], "area_A2": 99.67, "weight": 1, "values": {"electron_barrier_eV": 1.114, "hole_barrier_eV": 2.161, "work_function_of_slab_underside_eV": 4.793, "vacuum_level_change_on_adding_sheet_eV": -0.138, "rigid_work_of_separation_J_per_m2": 0.224, "spacing_between_outer_planes_A": 3.556}, "largest_force_eV_per_A": 0.022, "structure_from_learned_potential": {"cell_A": [[10.728, 0.0, 0.0], [-5.364, 9.291, 0.0], [0.0, 0.0, 30.125]], "symbols": ["Ga", "Ga", "S", "S", "Ga", "Ga", "S", "S", "Ga", "Ga", "S", "S", "Ga", "Ga", "S", "S", "Ga", "Ga", "S", "S", "Ga", "Ga", "S", "S", "Ga", "Ga", "S", "S", "Ga", "Ga", "S", "S", "Ga", "Ga", "S", "S", "Te", "Te", "Te", "Te", "Te", "Te", "Te", "Pd", "Pd", "Pd", "Pd", "Pd", "Pd", "Pd", "Te", "Te", "Te", "Te", "Te", "Te", "Te", "Te", "Te", "Te", "Te", "Te", "Te", "Te", "Pd", "Pd", "Pd", "Pd", "Pd", "Pd", "Pd", "Te", "Te", "Te", "Te", "Te", "Te", "Te"], "positions_A": [[-0.352, 1.152, 22.034], [-0.357, 1.147, 19.578], [-0.354, 3.214, 23.122], [-0.376, 3.215, 18.501], [-2.147, 4.245, 22.06], [-2.153, 4.236, 19.615], [-2.138, 6.319, 23.125], [-2.14, 6.309, 18.556], [-3.926, 7.358, 22.057], [-3.927, 7.368, 19.611], [-3.925, 9.427, 23.122], [-3.915, 9.418, 18.497], [3.228, 1.161, 22.035], [3.234, 1.166, 19.58], [3.216, 3.224, 23.119], [3.218, 3.232, 18.486], [1.429, 4.249, 22.036], [1.424, 4.247, 19.581], [1.439, 6.314, 23.119], [1.433, 6.309, 18.487], [-0.345, 7.349, 22.045], [-0.335, 7.352, 19.596], [-0.352, 9.418, 23.119], [-0.35, 9.407, 18.488], [6.796, 1.159, 22.033], [6.796, 1.157, 19.579], [6.784, 3.221, 23.124], [6.775, 3.238, 18.517], [5.0, 4.263, 22.046], [4.99, 4.271, 19.598], [5.005, 6.33, 23.123], [5.019, 6.343, 18.516], [3.218, 7.355, 22.033], [3.212, 7.364, 19.578], [3.22, 9.419, 23.114], [3.216, 9.423, 18.472], [-0.021, -0.001, 15.064], [3.833, 1.324, 15.076], [0.787, 4.0, 15.074], [-2.3, 6.655, 15.045], [7.689, 2.636, 15.063], [4.598, 5.298, 15.061], [1.54, 7.979, 15.062], [1.535, 1.774, 13.712], [5.371, 3.093, 13.706], [2.303, 5.757, 13.694], [-0.764, 8.415, 13.69], [-1.523, 4.428, 13.705], [6.126, 7.08, 13.694], [8.433, 0.444, 13.675], [-0.756, 2.223, 12.353], [3.072, 3.54, 12.365], [0.003, 6.201, 12.351], [-3.068, 8.856, 12.357], [6.904, 4.866, 12.36], [3.834, 7.521, 12.335], [6.132, 0.892, 12.34], [0.0, 0.0, 9.723], [3.831, 1.327, 9.723], [0.766, 3.982, 9.723], [-2.299, 6.636, 9.723], [7.663, 2.654, 9.723], [4.598, 5.309, 9.723], [1.532, 7.963, 9.723], [1.532, 1.77, 8.376], [5.364, 3.097, 8.376], [2.299, 5.751, 8.376], [-0.766, 8.406, 8.376], [-1.532, 4.424, 8.376], [6.13, 7.078, 8.376], [8.429, 0.442, 8.376], [-0.766, 2.212, 7.0], [3.065, 3.539, 7.0], [0.0, 6.194, 7.0], [-3.065, 8.848, 7.0], [6.896, 4.866, 7.0], [3.831, 7.521, 7.0], [6.13, 0.885, 7.0]]}, "structure_after_dft": {"cell_A": [[10.728, 0.0, 0.0], [-5.364, 9.291, 0.0], [0.0, 0.0, 30.125]], "symbols": ["Ga", "Ga", "S", "S", "Ga", "Ga", "S", "S", "Ga", "Ga", "S", "S", "Ga", "Ga", "S", "S", "Ga", "Ga", "S", "S", "Ga", "Ga", "S", "S", "Ga", "Ga", "S", "S", "Ga", "Ga", "S", "S", "Ga", "Ga", "S", "S", "Te", "Te", "Te", "Te", "Te", "Te", "Te", "Pd", "Pd", "Pd", "Pd", "Pd", "Pd", "Pd", "Te", "Te", "Te", "Te", "Te", "Te", "Te", "Te", "Te", "Te", "Te", "Te", "Te", "Te", "Pd", "Pd", "Pd", "Pd", "Pd", "Pd", "Pd", "Te", "Te", "Te", "Te", "Te", "Te", "Te"], "positions_A": [[-0.355, 1.152, 22.037], [-0.357, 1.147, 19.596], [-0.354, 3.214, 23.119], [-0.371, 3.214, 18.532], [-2.147, 4.246, 22.058], [-2.151, 4.239, 19.626], [-2.14, 6.317, 23.12], [-2.141, 6.308, 18.572], [-3.93, 7.356, 22.056], [-3.928, 7.362, 19.624], [-3.928, 9.423, 23.119], [-3.918, 9.415, 18.528], [3.225, 1.16, 22.038], [3.23, 1.162, 19.598], [3.216, 3.221, 23.119], [3.218, 3.226, 18.516], [1.429, 4.249, 22.038], [1.427, 4.246, 19.598], [1.436, 6.313, 23.117], [1.432, 6.307, 18.519], [-0.349, 7.35, 22.047], [-0.341, 7.349, 19.611], [-0.354, 9.416, 23.116], [-0.352, 9.405, 18.52], [6.795, 1.157, 22.036], [6.794, 1.155, 19.595], [6.785, 3.218, 23.119], [6.779, 3.232, 18.543], [4.999, 4.259, 22.047], [4.993, 4.265, 19.611], [5.003, 6.325, 23.118], [5.017, 6.335, 18.542], [3.216, 7.353, 22.035], [3.213, 7.358, 19.594], [3.218, 9.416, 23.113], [3.217, 9.419, 18.508], [-0.02, -0.003, 14.979], [3.831, 1.324, 14.986], [0.777, 3.996, 14.983], [-2.303, 6.648, 14.956], [7.679, 2.638, 14.97], [4.594, 5.297, 14.973], [1.537, 7.976, 14.979], [1.531, 1.771, 13.616], [5.366, 3.091, 13.605], [2.3, 5.755, 13.6], [-0.764, 8.412, 13.597], [-1.527, 4.425, 13.604], [6.123, 7.079, 13.599], [8.429, 0.44, 13.585], [-0.761, 2.214, 12.266], [3.065, 3.537, 12.276], [0.002, 6.198, 12.265], [-3.07, 8.853, 12.271], [6.898, 4.864, 12.27], [3.829, 7.519, 12.254], [6.131, 0.886, 12.255], [0.0, 0.0, 9.788], [3.831, 1.327, 9.788], [0.766, 3.982, 9.788], [-2.299, 6.636, 9.788], [7.663, 2.654, 9.788], [4.598, 5.309, 9.788], [1.532, 7.963, 9.788], [1.532, 1.77, 8.452], [5.364, 3.097, 8.452], [2.299, 5.751, 8.452], [-0.766, 8.406, 8.452], [-1.532, 4.424, 8.452], [6.13, 7.078, 8.452], [8.429, 0.442, 8.452], [-0.766, 2.212, 7.074], [3.065, 3.539, 7.074], [0.0, 6.194, 7.074], [-3.065, 8.848, 7.074], [6.896, 4.866, 7.074], [3.831, 7.521, 7.074], [6.13, 0.885, 7.074]]}}], "run_times": ["starting structure from the learned potential PET-MAD (78 atoms): 25 s on 16 vCPUs (AMD EPYC).", "r²SCAN+rVV10 relaxation in our DFT code (78 atoms): 738 s on 16 vCPUs (Intel Xeon).", "r²SCAN+rVV10 single point in our DFT code (78 atoms): 157 s on 60 vCPUs (AMD EPYC).", "r²SCAN+rVV10 single points on the whole and its two parts in our DFT code (78 atoms): 260 s on 16 vCPUs (Intel Xeon)."]}